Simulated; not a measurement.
{"formula": "Ti4Co2In5", "space_group": "P2/m", "property": "magnetocrystalline anisotropy and orbital moments", "method": {"name": "r²SCAN with spin–orbit coupling, in the projected form, by second variation, summed by tetrahedra", "program": "dft", "known_error": "On 20 ferromagnetic metals in our tests, given their measured structures and orders, it had the measured easy direction for 16 and the anisotropy constant within a factor of two for 10, but another order can reverse its sign. r²SCAN has no unique form for spins that can tilt. On 60 random magnets with small cells, in the DFT code but with smearing, older PAW data and coarser k-meshes, the spin–orbit part in its multicollinear form, which we trust less, differed from the projected form's by a median of 21%, and had the other sign for 6. In the projected form, second variation came within 10% of self-consistent runs for 56 of the 58 of those that had both."}, "notes": ["In the calculated order, spins are opposed in all of the Co–Co pairs at 2.52 Å and in none at 3.07 Å. The real crystal's pattern can be another.", "The anisotropy is for 0 K, and includes the dipolar energy. We haven't tested the orbital moments against measurements.", "An element's sites are numbered as they come in the structure.", "The remaining notes are on the crystal's structure and ground state.", "r²SCAN puts the magnetic metals Cr, Fe and Co too low in energy beside many of their compounds, so one that has been made can seem unstable, most of all where that element is among its competing phases.", "r²SCAN can give a metal moments that are too large, or that the real one lacks, and can choose the wrong order."], "structure": {"cell": {"a": 7.306, "b": 3.067, "c": 8.845, "beta": 95.15}, "sites": [["Ti", "2m", 0.3092, 0, 0.1609], ["Ti", "2m", 0.3074, 0, 0.563], ["Co", "2n", 0.4214, 0.5, 0.3671], ["In", "1b", 0, 0.5, 0], ["In", "2n", 0.038, 0.5, 0.3369], ["In", "2n", 0.3505, 0.5, 0.8608]], "relaxed_in": "r²SCAN", "starting_structure": "a calculated one, made by putting other elements into a structure from the Materials Project or the Crystallography Open Database and relaxing it with the learned potential PET-OMat"}, "values": {"anisotropy_constant_MJ_per_m3": 0.054, "anisotropy_energy_meV_per_magnetic_atom": 0.033, "easy_axis": "[0.41 0 1]", "hard_axis": "b", "direction_is_clear_of_the_k_point_error": false, "orbital_moments_μB": {"spins along [0.41 0 1]": {"Ti1": -0.007, "Co": 0.042}, "spins along [1 0 −0.21]": {"Ti1": -0.011, "Co": 0.034}}}, "ground_state": {"method": "r²SCAN", "program": "dft", "energy_above_hull_meV_per_atom": 15, "magnetic_order": "antiferromagnetic"}, "notes_on_the_results": {"notes": ["Spin–orbit coupling is added to the collinear state by second variation. In r²SCAN the spin moments within atomic spheres are Ti1 ±0.23, Co ±1.02 μB.", "The easiest direction comes out as [0.41 0 1]. Spins along [1 0 −0.21] cost 0.0331 meV per magnetic atom more, and along b, the hardest, 0.0680. The barrier between the first two is K = 0.054 MJ/m³, to within about 0.031 from the k-points and how they are summed. K is too near its error, so which direction is easier isn't settled.", "In meV per magnetic atom, the energy along [1 0 −0.21] less that along [0.41 0 1] is made of +0.0391 from spin–orbit coupling in second variation with smearing, +0.0018 from removing the smearing and −0.0079 from the dipolar fields between the atoms (without a sample's shape). Half the change in each element's spin–orbit energy is Ti +0.0047, Co +0.0296, In +0.0041. That splits what two elements cause together equally between them, and would add up to the first part if second order were exact.", "Orbital moments are means over a site's atoms, projected on orthogonalised (Löwdin) atomic orbitals, in second variation, and positive where parallel to the atom's spin.", "The dipolar part is summed over the spin density of the run without spin–orbit coupling. It leaves out each atom's field on itself, taking an atom to be all the points that lie nearest to it.", "In its projected form, r²SCAN sees the spin density only along the direction that is being tested, so a tilt of the spins away from that direction has no exchange field.", "The finest k-mesh has 4,860 points. The directions' energies are summed on it by tetrahedra, which have no smearing but converge more slowly with the k-mesh. The density, the spin and orbital moments and the elements' shares have a Gaussian smearing of 0.1 eV. The PAW data and the cutoff, of 561 eV, are the defaults of the DFT code."]}, "run_times": {"this_property": ["r²SCAN single point (11 atoms, 180 k-points, spin-polarised): 60 s on 8 vCPUs (Intel Xeon).", "NumPy and SciPy, dipolar sum over the spin density: 6 s on 8 vCPUs (Intel Xeon).", "r²SCAN single point with force-theorem magnetic anisotropy, continued from the converged state, 2 runs (11 atoms, 180 k-points, spin-polarised): 6.4 min (1,440-point k-mesh for the non-self-consistent bands) and 18 min (4,860-point k-mesh for the non-self-consistent bands) on 8 vCPUs (Intel Xeon).", "Together these used 3.4 vCPU-hours."]}}